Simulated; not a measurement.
{"formula": "Na2RaU2O7", "space_group": "I4/mmm", "property": "effective masses", "method": {"name": "r²SCAN+U without spin–orbit coupling or phonons, as the bare bands' conductivity masses, averaged over each edge's carriers at 300 K", "program": "The DFT code and BoltzTraP2 26.3.1"}, "notes": ["A carrier's mass is the harmonic mean over directions.", "The distance to the next band is the least at one k-point, among the states within 0.1 eV of the edge.", "The moments are held in their order, which a real crystal may have lost at 300 K. Another order, even of nearly the same energy, can halve or double a heavy mass.", "Values are capped at 50 mₑ. A heavier mass is only rough, and the interpolation's noise can make it far too light.", "These masses can depend strongly on the U, and with the same U two codes differed by a quarter in one of our tests. Real carriers in such a crystal may hop as small polarons, which are left out.", "In reality an actinide's 5f bands are much changed by spin–orbit coupling and by correlation, which are left out, so the figures for any edge that is made of them are only a rough guide.", "The remaining notes are on the crystal's structure and ground state.", "Nearly all the compounds of Ra from which the hull is built are copies of like elements' compounds, so a missing competing phase is likelier than usual.", "The ground state's moments on uranium are the spins alone, without the orbital moments that spin–orbit coupling brings. The real moments on uranium, and their order, may be quite different, or they may vanish.", "In our tests on UO₂, CeO₂ and CeF₃, the gap in r²SCAN+U was about 1 to 3 eV too narrow (against the measured gaps in Chen and Kaltsoyannis, J. Phys. Chem. C 126, 11426, 2022; Lukens et al., Chemical Science, 2023; and Itoh et al., Journal of Luminescence, 2009).", "With spin–orbit coupling a gap in r²SCAN+U is usually too narrow, so it needn't be nearer the real one than the gap without.", "r²SCAN+U can choose the wrong magnetic order, or give one to a crystal that really has none."], "caution": "Some of these results are doubtful; see the notes after them.", "structure": {"cell": {"a": 4.394, "c": 19.942}, "sites": [["Na", "4d", 0, 0.5, 0.25], ["Ra", "2a", 0, 0, 0], ["U", "4e", 0, 0, 0.389], ["O", "2b", 0, 0, 0.5], ["O", "4e", 0, 0, 0.2886], ["O", "8g", 0, 0.5, 0.1023]], "relaxed_in": "r²SCAN+U (U = 1 eV on uranium)", "starting_structure": "a guess, made by putting other elements into another crystal's structure, with its cell estimated from like compounds, by learned potentials and a fit to DFT's volumes"}, "values": {"electron_mass_mₑ": 4.7, "electron_masses_by_direction_mₑ": {"in the ab plane": 3.1, "along c": "over 50"}, "electron_density_of_states_mass_mₑ": 13, "effective_density_of_conduction_states_at_300_K_per_cm3": 1.2e+21, "distance_to_the_next_conduction_band_of_its_spin_eV": 0.0, "hole_mass_mₑ": "over 50", "hole_masses_by_direction_mₑ": {"in the ab plane": "over 50", "along c": "over 50"}, "hole_density_of_states_mass_mₑ": 38, "effective_density_of_valence_states_at_300_K_per_cm3": 5.8e+21, "distance_to_the_next_valence_band_of_its_spin_eV": 0.0}, "ground_state": {"method": "r²SCAN+U", "program": "dft", "energy_above_hull_meV_per_atom": 3, "magnetic_order": "antiferromagnetic"}, "notes_on_the_results": {"notes": ["Electrons: 3.13 mₑ in the ab plane and over 1200 along c, with a harmonic mean of 4.69. Their density-of-states mass, with all bands and valleys, is 13.2 mₑ. Two bands of one spin meet at the edge, to within 5 meV.", "Holes: 140 mₑ in the ab plane and 40000 along c, with a harmonic mean of 210. Their density-of-states mass, with all bands and valleys, is 37.7 mₑ. Two bands of one spin meet at the edge, to within 5 meV.", "The magnetic cell is twice as large as the crystal's primitive cell. That folds the bands, so the next band can be the same one, brought from another wavevector."], "on_the_method": {"known_error": "We have no test on magnets or on bands as narrow as its electrons' and holes', whose masses depend strongly on the functional and the U, and whose real carriers often hop as small polarons."}}, "run_times": {"this_property": ["r²SCAN+U single point with band energies, 6 runs (24 atoms, 100 k-points, spin-polarised): from 19 s (bands at 1 k-point) to 4.5 min (bands at 320 k-points) on 16 vCPUs, summing to 11 min.", "BoltzTraP2, band interpolation and Boltzmann transport (24 atoms, 26 bands, 297 irreducible k-points): 12 s on 4 vCPUs (AMD EPYC).", "Together these used 3.0 vCPU-hours."]}}